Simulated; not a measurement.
{"formula": "C4H4N6O2", "space_group": "P2_1/c", "property": "effective masses", "method": {"name": "r²SCAN+rVV10 without spin–orbit coupling or phonons, as the bare bands' conductivity masses, averaged over each edge's carriers at 300 K", "program": "The DFT code and BoltzTraP2 26.3.1"}, "notes": ["A carrier's mass is the harmonic mean over directions.", "The distance to the next band is the least at one k-point, among the states within 0.1 eV of the edge.", "Values are capped at 50 mₑ. A heavier mass is only rough, and the interpolation's noise can make it far too light.", "Coordinates of k are in the reciprocal axes of the conventional cell."], "caution": "Some of these results are doubtful; see the notes after them.", "values": {"electron_mass_mₑ": 2.8, "electron_masses_by_direction_mₑ": {"along b": 1.3, "along c": 3.1, "along a": "over 50"}, "electron_density_of_states_mass_mₑ": 4.3, "effective_density_of_conduction_states_at_300_K_per_cm3": 2.2e+20, "conduction_bottom_at": "Γ", "distance_to_the_next_conduction_band_eV": 0.28, "hole_mass_mₑ": 4.4, "hole_masses_by_direction_mₑ": {"along b": 1.5, "at 2° from the normal to the ab plane": 46, "at 2° from a": "over 50"}, "hole_density_of_states_mass_mₑ": 9.9, "effective_density_of_valence_states_at_300_K_per_cm3": 7.8e+20, "valence_top_at": "zone-boundary point k = (0.5, 0, 0)", "distance_to_the_next_valence_band_eV": 0.0}, "structure": {"cell": {"a": 9.013, "b": 4.994, "c": 6.427, "beta": 89.93}, "sites": [["C", "4e", 0.1338, 0.0213, 0.0592], ["C", "4e", 0.2918, 0.048, 0.1325], ["H", "4e", 0.3219, 0.6468, 0.0957], ["H", "4e", 0.4762, 0.679, 0.685], ["O", "4e", 0.3371, 0.2319, 0.6944], ["N", "4e", 0.0415, 0.2197, 0.1098], ["N", "4e", 0.0965, 0.6974, 0.452], ["N", "4e", 0.3714, 0.6743, 0.624]], "relaxed_in": "r²SCAN+rVV10", "starting_structure": "a measured one from the Crystallography Open Database"}, "ground_state": {"method": "r²SCAN+rVV10", "program": "dft", "energy_above_hull_meV_per_atom": 283, "magnetic_order": "none"}, "notes_on_the_results": {"notes": ["Electrons, whose edge lies at Γ: 1.32 mₑ along b, 3.10 along c and 2000 along a, with a harmonic mean of 2.77. Their density-of-states mass, with all bands and valleys, is 4.26 mₑ. At the edge's own wavevector, the next band lies 0.45 eV higher. Among the states within 0.1 eV of the edge, that vertical distance falls to about 0.28 eV.", "The valence band comes within 0.02 eV of its top at Γ too.", "Holes, whose edge lies at the zone-boundary point k = (0.5, 0, 0): 1.51 mₑ along b, 45.8 at 2° from the normal to the ab plane and 520 at 2° from a, with a harmonic mean of 4.38. Their band comes within 0.02 eV of that edge at Γ, where the gap counts as direct. Their density-of-states mass, with all bands and valleys, is 9.89 mₑ. At the edge's own wavevector, the next band lies 0.07 eV lower. Among the states within 0.1 eV of the edge, that vertical distance falls to zero.", "The gap of these bands, 1.39 eV, is well under HSE06's with spin–orbit coupling, 2.74, so their edges may be other states than the real ones, or have other shapes.", "The remaining notes are on the crystal's structure and ground state.", "Its volume ends 6% smaller than in the measured structure from which it began. The calculation leaves out thermal and zero-point expansion.", "In our tests on crystals of molecules, so narrow a gap in r²SCAN+rVV10 was typically 25 to 40% narrower than HSE06's, which may itself be too narrow."], "on_the_method": {"known_error": "We have no test on crystals of molecules or on bands as narrow as its holes', whose masses depend strongly on the functional, and whose real carriers often hop as small polarons."}}, "run_times": {"this_property": ["r²SCAN+rVV10 single point with band energies, 6 runs (32 atoms, 36 k-points): from 6 s (bands at 1 k-point) to 18 s (bands at 320 k-points) on 16 vCPUs (AMD EPYC), summing to 69 s.", "BoltzTraP2, band interpolation and Boltzmann transport (32 atoms, 4 bands, 480 irreducible k-points): 4 s on 4 vCPUs (AMD EPYC).", "Together these used 19 vCPU-minutes."]}}